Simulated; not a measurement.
{"formula": "TbMnO3", "space_group": "Pnma", "property": "relaxed structure and ground state", "method": {"name": "PBE+U (U = 3.9 eV on Mn)", "program": "our DFT code", "in_general": "The crystal is relaxed with density functional theory in our DFT code, a plane-wave PAW code, using PBE+U, with spin. That is PBE, a GGA functional, with Dudarev's U of 2.4 eV on V, 2.8 eV on Cr, 3.9 eV on Mn, 3.5 eV on Fe, 3.32 eV on Co, 6.2 eV on Ni, 4.38 eV on Mo and 6.2 eV on W. DFT starts from a learned potential's guess (PET-MAD or PET-OMat) where that lies near the starting structure, and from the starting structure too where the guess goes far. A few collinear magnetic orders are tried wherever a moment survives, and the relaxation keeps the starting symmetry unless such an order, or an order of the orbitals, lowers it. All this is at 0 K, for perfectly ordered crystals, without zero-point energy, spin–orbit coupling or long-range dispersion forces. Each U acts on the metal's d orbitals, made orthogonal to its neighbours' orbitals. The values are those that Wang et al. use (2021, Sci. Rep. 11, 15496), but we refitted V's, Cr's and Fe's to measured enthalpies, since theirs act on other orbitals and are too strong on these. With a U the d electrons can settle in several states. So where a magnetic ion's electrons have a choice of orbitals, or a magnet has little or no gap, our DFT code searches for the lowest state within the cell. Where its orbitals have less symmetry than the crystal, the atoms are free to follow.", "caveats": ["Holding 4f in the core leaves false steps in formation energy. Beyond La's own error against measurement, our sesquioxides in plain PBE are bound too weakly by 0.5 eV for each Pr, 0.3 for Nd and 0.2 for Sm or Lu, while Gd to Tm lie within 0.1.", "The steps are smaller in halides and alloys. The energy above competing phases mostly cancels these steps. A frozen 4f shell overstates the lanthanides' contraction. In our r²SCAN tests against measured cells, insulators' volumes were typically 2% too large with Pr or Nd and 1 to 2% too small with Dy to Tm, against 0.5% too large with Y, La or Lu.", "Tb's filled 4f level can really lie above the anions' bands, and narrow the gap greatly. Tb₂O₃'s measured optical gap is 3.8 eV (quoted by Gillen et al., arXiv:1208.0503), while in our test HSE06 gave 5.1 with that shell frozen.", "The reference energies of O₂, F₂, Cl₂ and each metal with a U, and most values of U, were fitted to measured formation enthalpies, which may have included this crystal's.", "Our PAW files hold the 4f electrons of Tb in the core, as those of a trivalent ion, so its 4f moments and levels are left out unless a method treats that shell by name."]}, "notes": ["Tb is calculated as trivalent, with its 4f electrons held in the core, so their moment and levels are left out. Its PAW file is pslibrary's, regenerated by Quantum ESPRESSO 7.5's atomic code with an added f projector that was set by agreement with VASP."], "caution": "Some of these results are doubtful; see the notes after them.", "values": {"volume_Å3_per_atom": 11.85, "density_g_per_cm3": 7.34, "formation_energy_eV_per_atom": -2.931, "band_gap_eV": 0.59, "least_direct_gap_eV": 0.59, "magnetic_order_without_4f_moments": "ferromagnetic", "net_spin_moment_without_4f_moments_μB_per_formula_unit": 4.0, "largest_atomic_spin_moment_without_4f_moments_μB": 3.39}, "structure": {"cell": {"a": 5.934, "b": 7.462, "c": 5.35}, "sites": [["Tb", "4c", 0.0839, 0.25, 0.4821], ["Mn", "4a", 0, 0, 0], ["O", "4c", 0.4592, 0.25, 0.6164], ["O", "8d", 0.1711, 0.5549, 0.7027]], "relaxed_in": "PBE+U (U = 3.9 eV on Mn)", "starting_structure": "a measured one from the Crystallography Open Database", "before_relaxation": {"space_group": "Pnma", "cell": {"a": 5.856, "b": 7.401, "c": 5.302}, "sites": [["Tb", "4c", 0.081, 0.25, 0.4836], ["Mn", "4a", 0, 0, 0], ["O", "4c", 0.4694, 0.25, 0.6083], ["O", "8d", 0.1733, 0.5523, 0.7085]]}}, "measured": ["Measured at an unlisted temperature: a = 5.856 Å, b = 7.401 Å and c = 5.302 Å (Blasco et al., Physical Review B 62, 5609, 2000; COD 1525688). The relaxed volume is 3.1% larger. In the measured cell, the relaxed fractional coordinates put every atom within 0.08 Å of its measured place."], "notes_on_the_results": {"notes": ["Relaxed TbMnO₃: space group Pnma, 20 atoms in the primitive cell, 11.85 Å³ per atom, 7.34 g/cm³", "Neighbours: Tb has 8 O at 2.27 to 2.61 Å [1 more O at 3.29 Å]. Mn has 6 O (2 at 1.93, 2 at 1.98 and 2 at 2.27 Å) [MnO₆ octahedron, uneven bonds, angles 85 to 95°]. O1 has 2 Mn at 1.98 Å (141° apart) and 2 Tb at 2.27 and 2.34 Å. O2 has 2 Mn at 1.93 and 2.27 Å and 3 Tb (1 at 2.32, 1 at 2.54 and 1 at 2.61 Å). The shortest Tb–Mn distance is 3.10 Å, Mn–Mn 3.73 Å and Tb–Tb 3.87 Å.", "Formation energy: −2.931 eV per atom, from hcp Tb (space group P6_3/mmc), Mn's fitted energy and O₂'s fitted energy.", "Holding 4f in the core leaves false steps in formation energy. Beyond La's own error against measurement, our sesquioxides in plain PBE are bound too weakly by 0.5 eV for each Pr, 0.3 for Nd and 0.2 for Sm or Lu, while Gd to Tm lie within 0.1. The steps are smaller in halides and alloys. The energy above competing phases mostly cancels these steps. A frozen 4f shell overstates the lanthanides' contraction. In our r²SCAN tests against measured cells, insulators' volumes were typically 2% too large with Pr or Nd and 1 to 2% too small with Dy to Tm, against 0.5% too large with Y, La or Lu. Tb's filled 4f level can really lie above the anions' bands, and narrow the gap greatly. Tb₂O₃'s measured optical gap is 3.8 eV (quoted by Gillen et al., arXiv:1208.0503), while in our test HSE06 gave 5.1 with that shell frozen.", "Magnetism: ferromagnetic, with a net moment of 4.00 μB per formula unit (μ₀M = 0.787 T). The pairs that O bridges at over 140° are Mn–O–Mn at 3.73 Å (141°) and 4.00 Å (144°). The moments within atomic spheres, whose radii are about 0.4 of each atom's shortest bond and so grow with it, are Mn 3.39 μB. Tb's 4f moment is left out, since its 4f electrons are held in the core.", "This is the lowest state found from 16 collinear starts. On the structure relaxed from parallel spins, rougher runs with fewer k-points give the states these energies in meV per Mn, by the share of Mn–Mn pairs that are opposed: parallel, 0; half at 3.73 Å, none at 4.00 Å and none at 5.35 Å, +5.4; all at 3.73 Å, none at 4.00 Å and none at 5.35 Å, +9.9; none at 3.73 Å, half at 4.00 Å and none at 5.35 Å, +18.1; all at 3.73 Å, all at 4.00 Å and none at 5.35 Å, +51. With each relaxed and with the full k-points, the best other state of short period lies 9.5 meV per Mn higher. An order that turns over less often, as with two layers up and two down, or unevenly, as with one spin in four, lies closer to parallel spins, at +5.4 meV per Mn with the full k-points, but isn't counted as the best other state. The gap depends on that small lead: on the k-points of the final runs in PBE+U, the opposed order at +9.5 meV per Mn has a gap about 0.8 eV wider than this one's. The list leaves out further states, from +19.1 up.", "Occupations of the d shells' natural orbitals, out of 1 for each spin, with U = 3.9 eV on Mn: Mn, majority 1.00 × 2, 0.99, 0.97, 0.54 and minority 0.24, 0.13, 0.09, 0.07, 0.05.", "These electrons may settle in several states, and this is the lowest that a search found in this cell.", "Band gap (PBE+U): 0.59 eV, direct, at a point near k = (0, 0, 0.18). Both edges belong to the majority spin. Here k is in the reciprocal axes of the conventional cell."]}, "run_times": {"this_calculation": ["Our DFT code, PBE+U single point, 19 runs (spin-polarised): from 11 s (20 atoms, 24 k-points, light settings) to 1.7 min (40 atoms, 32 k-points, light settings) on 4 vCPUs, summing to 13 min.", "Our DFT code, PBE+U single point, 7 runs (spin-polarised): from 11 s (40 atoms, 32 k-points, light settings) to 2.0 min (40 atoms, 80 k-points) on 16 vCPUs, summing to 3.8 min.", "Our DFT code, PBE+U search for the lowest filling of the orbitals, 2 runs (20 atoms, spin-polarised, light settings): 9 s (12 k-points) and 11 s (18 k-points) on 4 vCPUs (AMD EPYC).", "Our DFT code, PBE+U relaxation, 2 runs (20 atoms, spin-polarised): 61 s (160 k-points, 5 steps) and 62 s (90 k-points, 8 steps) on 16 vCPUs (AMD EPYC).", "Our DFT code, PBE+U single point with band energies, 3 runs (20 atoms, 160 k-points, spin-polarised): from 25 s (bands at 17 k-points) to 41 s (bands at 116 k-points) on 16 vCPUs (Intel Xeon), summing to 1.7 min.", "Together these used 2.9 vCPU-hours."]}}